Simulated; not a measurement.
{"formula": "Cd2OTe", "space_group": "I-42d", "property": "dielectric response", "method": {"name": "r²SCAN perturbation theory, at 0 K", "program": "dft", "known_error": "In our tests against measurements, in r²SCAN, electronic permittivities were typically 5% off (81 crystals)."}, "notes": ["The remaining notes are on the crystal's structure and ground state.", "The gap of an oxide of Zn, Cd, In or tetravalent Sn in r²SCAN is often half the real one."], "caution": "Some of these results are doubtful; see the notes after them.", "structure": {"cell": {"a": 5.796, "c": 11.328}, "sites": [["Cd", "8d", 0.1557, 0.25, 0.125], ["O", "4a", 0, 0, 0], ["Te", "4b", 0, 0, 0.5]], "relaxed_in": "r²SCAN", "starting_structure": "a calculated one from the Alexandria database"}, "values": {"static_permittivity": null, "electronic_permittivity": null, "ionic_permittivity": null, "refractive_index": null, "principal_refractive_indices": null, "birefringence": null, "reflectance_below_the_gap": null, "electronic_polarisability_Å3_per_formula_unit": null, "static_permittivity_tensor": null, "electronic_permittivity_tensor": null, "born_charges_e": null, "infrared_active_frequencies_cm-1": null, "permittivity_that_each_adds": null, "other_optical_frequencies_cm-1": null, "highest_polar_longitudinal_frequency_cm-1": null}, "ground_state": {"method": "r²SCAN", "program": "dft", "energy_above_hull_meV_per_atom": 125, "magnetic_order": "none"}, "notes_on_the_results": {"notes": ["The k-mesh may be coarse for the vibrations. It wasn't refined further, since a small error in their forces would change the static permittivity by under 4%.", "The numbers that follow are only as calculated, and are too unsure to count as results. In r²SCAN the gap is only 0.07 eV, under our limit of 0.1 eV, below which the response to a field may not be converged.", "Electronic permittivity ε∞, with the ions held: 8.36 in the plane of a and b and 11.51 along c, with a mean of 9.41. Well below the gap and above the vibrations, the mean gives a refractive index of 3.068, and the birefringence is 0.501, with the higher index for a field along c. The least direct gap is only 0.18 eV in r²SCAN, whose gaps are usually too narrow, so the electronic permittivity and the figures that grow with it may be too large. In our tests r²SCAN's ε∞ was 7% above measurement in GaAs, but 29% in Cu₂O, whose band edge has d states.", "Born charges in e, as means over directions: Cd +2.55 (principal values +2.29, +2.56 and +2.80), O −3.12, Te −1.98 (principal values −2.14, −2.14 and −1.66).", "Static permittivity, with the ions free and the cell held: 15.1 in the plane of a and b and 17.7 along c, with a mean of 16.0. Of the 6.58 that the ions add to the mean permittivity, 2.58 comes from the vibration at 131 cm⁻¹ (kinetic energy 61% Te and 39% Cd), 1.56 from that at 353 cm⁻¹ (95% O) and 1.21 from that at 125 cm⁻¹ (57% Cd and 43% Te). The lowest vibration that adds 0.1 or more is at 84 cm⁻¹ (88% Cd), and adds 0.22. The polar vibrations' mean frequency, weighted by what each adds and taken over inverse squares, is 153 cm⁻¹. That leaves out those under 84 cm⁻¹, which together add only 0.08.", "Optical vibrations at Γ, without the longitudinal shift, in cm⁻¹: 42* (×2), 67, 78*, 84* (×2), 117, 120, 125*, 131* (×2), 145, 146* (×2), 186, 353* (×2), 381* (×2), 389*, 413. Those marked * are infrared-active. The lowest optical vibration's kinetic energy is 74% Cd and 26% Te, and the highest one's 99% O. With the field that a long polar wave brings, the highest frequency in any direction is 428 cm⁻¹, and that vibration's kinetic energy is 91% O.", "Spin–orbit coupling closes the gap in r²SCAN, so these values, which leave it out, may be far off.", "The remaining notes are on the crystal's structure and ground state.", "Spin–orbit coupling takes the ground state's density of states at the Fermi level from 0.00 to 0.05 per eV per atom."]}, "run_times": {"this_property": ["r²SCAN DFPT Γ-point phonons, permittivity and Born charges with their ground state (8 atoms, 200 k-points, 11×11×11 k-mesh for the density and further k-points of its own for the field's response): 83 s on 16 vCPUs (AMD EPYC)."]}}